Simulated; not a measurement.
{"series": "Core levels after a step on β-Si₃N₄(0001) with 6.0 NH₂ and 6.0 NH per nm²: first Hf(NEtMe)₄ binds at N–H and loses NEtMe as HNEtMe; and in this step HY replaces the grafted group's NEtMe with Y, releasing HNEtMe", "what_changes": "the molecule HY", "about": "These values are gathered from the members' own records, and the series may have further members that aren't given here. A pair of members is compared in the methods that have both. The methods disagree on it if two put it in opposite orders, each by more than any stated margin, and it's otherwise too close to tell if one is within that margin. Signs are counted likewise. A percentage is null where the mean size is within the margin. Agreement between methods doesn't show that they're right.", "quantities": [{"quantity": "Hf 4f7/2 binding energy from the clean face's vacuum level, in eV", "methods_and_checks": ["Plane-wave PAW DFT in VASP 6.6.1, as the difference of total energies with and without a core hole, corrected on a surface for the hole's periodic images. Each functional takes the same structure, which r²SCAN+rVV10 in our DFT code relaxed, mostly from a learned potential's proposal. Each element's binding energies are tied to one measured line, so the functionals' agreement on their size shows little, and it's their changes between members that test them. The runs have a frozen core, and on our test molecules r²SCAN's 2p shifts of Al, Si, P and S were on average 6 to 7% larger than all-electron PySCF's, by up to 0.6 eV, and some metals' were off by as large a share or more. A small shift whose initial- and final-state parts nearly cancel can be off by a larger one. A member with unlike atoms of an element gives the sort that its note names. Unless the quantity names an element, that atom can be of another element from one member to the next, as the one that binds comes first. Outside metals each face has its own zero, its vacuum level, so a change of binding energy between faces includes that of their potentials, and spectra wouldn't show it as it stands. Members can differ in their site and coverage, and their own records have the known errors."], "members": [{"member": "NH₃", "note": "4f7/2 of Hf in C6H18HfN3, bonded to 3 N, and to 2 N of the surface; its sort is unchecked against measurements", "r²SCAN": 19.15, "HSE06": 19.11, "PBEsol": 18.83}, {"member": "N₂H₄", "note": "4f7/2 of Hf in C6H19HfN4, bonded to 3 N, and to 2 N of the surface; its sort is unchecked against measurements", "r²SCAN": 19.17, "HSE06": 19.14, "PBEsol": 18.85}], "agreement": {"margin": 0.1, "all methods": {"on_each_member's_sign": {"agree": 2, "disagree": 0}, "on_each_pair's_order": {"agree": 0, "disagree": 0, "too_close_to_tell": 1}}, "HSE06 against r²SCAN": {"on_each_member's_sign": {"agree": 2, "disagree": 0}, "on_each_pair's_order": {"agree": 0, "disagree": 0, "too_close_to_tell": 1}, "mean_difference": -0.035, "mean_absolute_difference_as_percent_of_the_mean_size": 0.2, "mean_absolute_difference_in_changes_between_members_as_percent_of_their_mean_size": null}, "PBEsol against r²SCAN": {"on_each_member's_sign": {"agree": 2, "disagree": 0}, "on_each_pair's_order": {"agree": 0, "disagree": 0, "too_close_to_tell": 1}, "mean_difference": -0.32, "mean_absolute_difference_as_percent_of_the_mean_size": 1.7, "mean_absolute_difference_in_changes_between_members_as_percent_of_their_mean_size": null}}}, {"quantity": "N 1s binding energy from the clean face's vacuum level, in eV", "methods_and_checks": ["Plane-wave PAW DFT in VASP 6.6.1, as the difference of total energies with and without a core hole, corrected on a surface for the hole's periodic images. Each functional takes the same structure, which r²SCAN+rVV10 in our DFT code relaxed, mostly from a learned potential's proposal. Each element's binding energies are tied to one measured line, so the functionals' agreement on their size shows little, and it's their changes between members that test them. The runs have a frozen core, and on our test molecules r²SCAN's 2p shifts of Al, Si, P and S were on average 6 to 7% larger than all-electron PySCF's, by up to 0.6 eV, and some metals' were off by as large a share or more. A small shift whose initial- and final-state parts nearly cancel can be off by a larger one. A member with unlike atoms of an element gives the sort that its note names. Unless the quantity names an element, that atom can be of another element from one member to the next, as the one that binds comes first. Outside metals each face has its own zero, its vacuum level, so a change of binding energy between faces includes that of their potentials, and spectra wouldn't show it as it stands. Members can differ in their site and coverage, and their own records have the known errors."], "members": [{"member": "NH₃", "note": "1s of N in C6H18HfN3, bonded to 2 H and Hf; its sort is unchecked against measurements", "r²SCAN": 401.23, "HSE06": 401.24, "PBEsol": 401.3}, {"member": "N₂H₄", "note": "1s of N in C6H19HfN4, bonded to 2 H and N; its sort is unchecked against measurements", "r²SCAN": 403.84, "HSE06": 403.87, "PBEsol": 403.86}], "agreement": {"margin": 0.1, "all methods": {"on_each_member's_sign": {"agree": 2, "disagree": 0}, "on_each_pair's_order": {"agree": 1, "disagree": 0}}, "HSE06 against r²SCAN": {"on_each_member's_sign": {"agree": 2, "disagree": 0}, "on_each_pair's_order": {"agree": 1, "disagree": 0}, "mean_difference": 0.02, "mean_absolute_difference_as_percent_of_the_mean_size": 0.0, "mean_absolute_difference_in_changes_between_members_as_percent_of_their_mean_size": 0.8}, "PBEsol against r²SCAN": {"on_each_member's_sign": {"agree": 2, "disagree": 0}, "on_each_pair's_order": {"agree": 1, "disagree": 0}, "mean_difference": 0.045, "mean_absolute_difference_as_percent_of_the_mean_size": 0.0, "mean_absolute_difference_in_changes_between_members_as_percent_of_their_mean_size": 1.9}}}, {"quantity": "C 1s binding energy from the clean face's vacuum level, in eV", "methods_and_checks": ["Plane-wave PAW DFT in VASP 6.6.1, as the difference of total energies with and without a core hole, corrected on a surface for the hole's periodic images. Each functional takes the same structure, which r²SCAN+rVV10 in our DFT code relaxed, mostly from a learned potential's proposal. Each element's binding energies are tied to one measured line, so the functionals' agreement on their size shows little, and it's their changes between members that test them. The runs have a frozen core, and on our test molecules r²SCAN's 2p shifts of Al, Si, P and S were on average 6 to 7% larger than all-electron PySCF's, by up to 0.6 eV, and some metals' were off by as large a share or more. A small shift whose initial- and final-state parts nearly cancel can be off by a larger one. A member with unlike atoms of an element gives the sort that its note names. Unless the quantity names an element, that atom can be of another element from one member to the next, as the one that binds comes first. Outside metals each face has its own zero, its vacuum level, so a change of binding energy between faces includes that of their potentials, and spectra wouldn't show it as it stands. Members can differ in their site and coverage, and their own records have the known errors."], "members": [{"member": "NH₃", "note": "1s of C in C6H18HfN3, bonded to 2 H, N and C; its sort is unchecked against measurements", "r²SCAN": 289.17, "HSE06": 289.19, "PBEsol": 289.21}, {"member": "N₂H₄", "note": "1s of C in C6H19HfN4, bonded to 2 H, N and C; its sort is unchecked against measurements", "r²SCAN": 289.36, "HSE06": 289.38, "PBEsol": 289.39}], "agreement": {"margin": 0.1, "all methods": {"on_each_member's_sign": {"agree": 2, "disagree": 0}, "on_each_pair's_order": {"agree": 1, "disagree": 0}}, "HSE06 against r²SCAN": {"on_each_member's_sign": {"agree": 2, "disagree": 0}, "on_each_pair's_order": {"agree": 1, "disagree": 0}, "mean_difference": 0.02, "mean_absolute_difference_as_percent_of_the_mean_size": 0.0, "mean_absolute_difference_in_changes_between_members_as_percent_of_their_mean_size": 0.0}, "PBEsol against r²SCAN": {"on_each_member's_sign": {"agree": 2, "disagree": 0}, "on_each_pair's_order": {"agree": 1, "disagree": 0}, "mean_difference": 0.035, "mean_absolute_difference_as_percent_of_the_mean_size": 0.0, "mean_absolute_difference_in_changes_between_members_as_percent_of_their_mean_size": 5.3}}}, {"quantity": "shift from the substrate's own line, of a surface atom that the species has changed, in eV", "methods_and_checks": ["Plane-wave PAW DFT in VASP 6.6.1, as the difference of total energies with and without a core hole, corrected on a surface for the hole's periodic images. Each functional takes the same structure, which r²SCAN+rVV10 in our DFT code relaxed, mostly from a learned potential's proposal. Each element's binding energies are tied to one measured line, so the functionals' agreement on their size shows little, and it's their changes between members that test them. The runs have a frozen core, and on our test molecules r²SCAN's 2p shifts of Al, Si, P and S were on average 6 to 7% larger than all-electron PySCF's, by up to 0.6 eV, and some metals' were off by as large a share or more. A small shift whose initial- and final-state parts nearly cancel can be off by a larger one. A member with unlike atoms of an element gives the sort that its note names. Unless the quantity names an element, that atom can be of another element from one member to the next, as the one that binds comes first. Outside metals each face has its own zero, its vacuum level, so a change of binding energy between faces includes that of their potentials, and spectra wouldn't show it as it stands. Members can differ in their site and coverage, and their own records have the known errors."], "members": [{"member": "NH₃", "note": "1s of surface N bonded to H and Si, and to Hf of the species; its sort is unchecked against measurements", "r²SCAN": -0.14, "HSE06": -0.13, "PBEsol": -0.13}, {"member": "N₂H₄", "note": "1s of surface N bonded to H and Si, and to Hf of the species; its sort is unchecked against measurements", "r²SCAN": -0.1, "HSE06": -0.09, "PBEsol": -0.1}], "agreement": {"margin": 0.1, "all methods": {"on_each_member's_sign": {"agree": 1, "disagree": 0, "too_close_to_tell": 1}, "on_each_pair's_order": {"agree": 0, "disagree": 0, "too_close_to_tell": 1}}, "HSE06 against r²SCAN": {"on_each_member's_sign": {"agree": 1, "disagree": 0, "too_close_to_tell": 1}, "on_each_pair's_order": {"agree": 0, "disagree": 0, "too_close_to_tell": 1}, "mean_difference": 0.01, "mean_absolute_difference_as_percent_of_the_mean_size": 8.3, "mean_absolute_difference_in_changes_between_members_as_percent_of_their_mean_size": null}, "PBEsol against r²SCAN": {"on_each_member's_sign": {"agree": 1, "disagree": 0, "too_close_to_tell": 1}, "on_each_pair's_order": {"agree": 0, "disagree": 0, "too_close_to_tell": 1}, "mean_difference": 0.005, "mean_absolute_difference_as_percent_of_the_mean_size": 4.2, "mean_absolute_difference_in_changes_between_members_as_percent_of_their_mean_size": null}}}]}